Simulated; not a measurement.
{"material": "amorphous Al₂Mg₂O₅ on GaN", "family": "amorphous insulators on GaN and silicon carbide", "design": {"channel": "GaN", "host": "Mg", "guest": "Al", "share": 0.5, "nitrogen": 0}, "what": "one periodic stack of amorphous Al₂Mg₂O₅ and GaN(0001), with two interfaces", "formula": "Al30Ga120Mg30H18N120O84", "method": "Quenched from the melt with the learned potential PET-MAD, and partly relaxed in r²SCAN with the channel's inner planes held. The barriers use this stack's line-up, HSE06 edges for the channel, and dielectric-dependent PBE0 edges for the vibrating glass. The channel is two mirrored halves, whose backs are capped with hydrogen and face each other across a gap.", "check_against_measurements": {"summary": "Barriers for holes were compared with 18 photoemission values from three groups, mostly of simple oxides on GaN. A change of insulator within one group's values was 0.63 eV off, against 1.03 eV for predicting no change, but among the metal oxides alone it was hardly better than predicting no change. Barriers for electrons failed the same check (1.6 eV off, no better than no change), and oxynitrides, the interface's own dipole and the other properties are unchecked.", "properties": {"barrier for holes": {"bar": "missed, with an error in a change of 0.63 eV, where 0.5 was allowed and predicting no change gives 1.03", "least_change_taken_as_resolved": "0.65 eV"}}, "failed": {"barrier for electrons": "an error in a change of 1.63 eV, against a bar of 0.50 and 1.60 for predicting no change"}}, "known_limit": "Against 12 measured cases on GaN and SiC, ten of this method's conduction edges were within about 0.8 eV, as often high as low. MgO's was about 3 eV too low, and that of an oxide of Al and Ti 1.5 eV too high. So a change in the barrier for electrons between insulators was no better than predicting none.", "caveats": ["By our own rule, a cell is partly crystallised if its cations' strongest Bragg peak is over half a perfect crystal's. Glassy ones have 0.15 to 0.4 of it, and some lie between.", "The hybrid's gaps of these glasses can miss those of real films by about 2 eV either way. Silica's is 9.9 eV against a measured 8.9 (Afanas'ev and Stesmans, 2000), and MgO's barriers on GaN are 2.3 eV for holes and 0.1 for electrons, against a measured 1.2 and 2.8 (Supardan and colleagues, 2019)."], "against_photoemission": "This very pair wasn't compared. In the check's Al₂O₃ on GaN, the insulator's conduction edge over the channel's valence edge is 0.13 eV above the median of 3 series of measurements (whose values span 0.8 eV), and the barrier for holes is within 0.1 eV of the median of 2 series of measurements (whose values span 0.8 eV). In the check's Al₀.₆₄Ti₀.₃₆O₁.₆₈ on GaN, the insulator's conduction edge over the channel's valence edge is 1.55 eV above one group's measured value, and the barrier for holes is 0.66 eV above one group's measured value. In the check's MgO on GaN, the insulator's conduction edge over the channel's valence edge is 2.91 eV below one group's measured value, and the barrier for holes is 1.12 eV above one group's measured value. This design may miss by another amount.", "quench_ps": 13.8, "partly_crystallised": false, "strongest_bragg_peak_of_the_cations": 0.259, "barriers_ev": {"electrons": 1.942, "holes": 1.497}, "r2scan_gap_at_one_k_point_ev": 1.833, "largest_force_left_ev_angstrom": 0.064, "structure_from_learned_potential": {"lattice_angstrom": [[9.567, 5.524, 0.0], [-9.567, 5.524, 0.0], [0.0, 0.0, 46.238]], "sites_fractional": [["Ga", 0.0008, 0.4997, 0.6061], ["Ga", 0.1705, 0.8383, 0.606], ["Ga", 0.001, 0.9959, 0.6079], ["Ga", 0.1646, 0.3328, 0.608], ["Ga", 0.3345, 0.6659, 0.6094], ["Ga", 0.3375, 0.1679, 0.6065], ["Ga", 0.5013, 0.5034, 0.6061], ["Ga", 0.665, 0.8322, 0.6055], ["Ga", 0.4968, 0.997, 0.6046], ["Ga", 0.6681, 0.3407, 0.604], ["Ga", 0.8326, 0.6692, 0.6039], ["Ga", 0.8349, 0.1654, 0.6036], ["N", 0.1687, 0.6675, 0.5942], ["N", 0.3345, 0.0027, 0.5914], ["N", 0.1669, 0.1665, 0.5946], ["N", 0.3322, 0.4989, 0.5942], ["N", 0.4978, 0.8298, 0.5925], ["N", 0.5005, 0.3382, 0.5919], ["N", 0.6642, 0.6669, 0.5914], ["N", 0.8347, 0.9978, 0.5929], ["N", 0.6675, 0.1696, 0.5928], ["N", 0.8376, 0.5033, 0.5919], ["N", 0.0021, 0.8336, 0.5921], ["N", 0.0009, 0.3341, 0.5922], ["Ga", 0.1676, 0.6671, 0.5512], ["Ga", 0.3333, 0.0005, 0.5499], ["Ga", 0.1666, 0.1667, 0.5514], ["Ga", 0.333, 0.5001, 0.5512], ["Ga", 0.4992, 0.832, 0.5505], ["Ga", 0.4995, 0.334, 0.55], ["Ga", 0.6658, 0.6664, 0.5497], ["Ga", 0.8338, 0.999, 0.5504], ["Ga", 0.6665, 0.1668, 0.5502], ["Ga", 0.8345, 0.5005, 0.5498], ["Ga", 0.0009, 0.834, 0.5502], ["Ga", 0.0009, 0.334, 0.5501], ["N", 0.0, 0.5, 0.5368], ["N", 0.1667, 0.8333, 0.5368], ["N", 0.0, 0.0, 0.5368], ["N", 0.1667, 0.3333, 0.5368], ["N", 0.3333, 0.6667, 0.5368], ["N", 0.3333, 0.1667, 0.5368], ["N", 0.5, 0.5, 0.5368], ["N", 0.6667, 0.8333, 0.5368], ["N", 0.5, 0.0, 0.5368], ["N", 0.6667, 0.3333, 0.5368], ["N", 0.8333, 0.6667, 0.5368], ["N", 0.8333, 0.1667, 0.5368], ["Ga", 0.0, 0.5, 0.4945], ["Ga", 0.1667, 0.8333, 0.4945], ["Ga", 0.0, 0.0, 0.4945], ["Ga", 0.1667, 0.3333, 0.4945], ["Ga", 0.3333, 0.6667, 0.4945], ["Ga", 0.3333, 0.1667, 0.4945], ["Ga", 0.5, 0.5, 0.4945], ["Ga", 0.6667, 0.8333, 0.4945], ["Ga", 0.5, 0.0, 0.4945], ["Ga", 0.6667, 0.3333, 0.4945], ["Ga", 0.8333, 0.6667, 0.4945], ["Ga", 0.8333, 0.1667, 0.4945], ["N", 0.1667, 0.6667, 0.4806], ["N", 0.3333, 1.0, 0.4806], ["N", 0.1667, 0.1667, 0.4806], ["N", 0.3333, 0.5, 0.4806], ["N", 0.5, 0.8333, 0.4806], ["N", 0.5, 0.3333, 0.4806], ["N", 0.6667, 0.6667, 0.4806], ["N", 0.8333, 1.0, 0.4806], ["N", 0.6667, 0.1667, 0.4806], ["N", 0.8333, 0.5, 0.4806], ["N", 0.0, 0.8333, 0.4806], ["N", 1.0, 0.3333, 0.4806], ["Ga", 0.1667, 0.6667, 0.4383], ["Ga", 0.3333, 1.0, 0.4383], ["Ga", 0.1667, 0.1667, 0.4383], ["Ga", 0.3333, 0.5, 0.4383], ["Ga", 0.5, 0.8333, 0.4383], ["Ga", 0.5, 0.3333, 0.4383], ["Ga", 0.6667, 0.6667, 0.4383], ["Ga", 0.8333, 1.0, 0.4383], ["Ga", 0.6667, 0.1667, 0.4383], ["Ga", 0.8333, 0.5, 0.4383], ["Ga", 0.0, 0.8333, 0.4383], ["Ga", 1.0, 0.3333, 0.4383], ["N", 0.0, 0.5, 0.4245], ["N", 0.1667, 0.8333, 0.4245], ["N", 0.0, 0.0, 0.4245], ["N", 0.1667, 0.3333, 0.4245], ["N", 0.3333, 0.6667, 0.4245], ["N", 0.3333, 0.1667, 0.4245], ["N", 0.5, 0.5, 0.4245], ["N", 0.6667, 0.8333, 0.4245], ["N", 0.5, 0.0, 0.4245], ["N", 0.6667, 0.3333, 0.4245], ["N", 0.8333, 0.6667, 0.4245], ["N", 0.8333, 0.1667, 0.4245], ["Ga", 0.0, 0.5, 0.3821], ["Ga", 0.1667, 0.8333, 0.3821], ["Ga", 0.0, 0.0, 0.3821], ["Ga", 0.1667, 0.3333, 0.3821], ["Ga", 0.3333, 0.6667, 0.3821], ["Ga", 0.3333, 0.1667, 0.3821], ["Ga", 0.5, 0.5, 0.3821], ["Ga", 0.6667, 0.8333, 0.3821], ["Ga", 0.5, 0.0, 0.3821], ["Ga", 0.6667, 0.3333, 0.3821], ["Ga", 0.8333, 0.6667, 0.3821], ["Ga", 0.8333, 0.1667, 0.3821], ["N", 0.1667, 0.6667, 0.3683], ["N", 0.3333, 1.0, 0.3683], ["N", 0.1667, 0.1667, 0.3683], ["N", 0.3333, 0.5, 0.3683], ["N", 0.5, 0.8333, 0.3683], ["N", 0.5, 0.3333, 0.3683], ["N", 0.6667, 0.6667, 0.3683], ["N", 0.8333, 1.0, 0.3683], ["N", 0.6667, 0.1667, 0.3683], ["N", 0.8333, 0.5, 0.3683], ["N", 0.0, 0.8333, 0.3683], ["N", 1.0, 0.3333, 0.3683], ["H", 0.3333, 1.0, 0.3462], ["H", 0.1667, 0.1667, 0.3462], ["H", 0.3333, 0.5, 0.3462], ["H", 0.5, 0.8333, 0.3462], ["H", 0.6667, 0.6667, 0.3462], ["H", 0.6667, 0.1667, 0.3462], ["H", 0.8333, 0.5, 0.3462], ["H", 0.0, 0.8333, 0.3462], ["H", 1.0, 0.3333, 0.3462], ["Ga", 0.9991, 0.5001, 0.9997], ["Ga", 0.1726, 0.8318, 0.0021], ["Ga", 0.0056, 0.0013, 0.0008], ["Ga", 0.1677, 0.3362, 0.0009], ["Ga", 0.3366, 0.6651, 0.0016], ["Ga", 0.3354, 0.1653, 0.0008], ["Ga", 0.5042, 0.5045, 0.0017], ["Ga", 0.6777, 0.8377, 0.9984], ["Ga", 0.4995, 0.9961, 0.9988], ["Ga", 0.662, 0.3275, 0.9963], ["Ga", 0.8356, 0.6656, 0.0004], ["Ga", 0.8442, 0.1719, 0.9978], ["N", 0.1684, 0.6638, 0.0144], ["N", 0.3369, 0.9982, 0.0149], ["N", 0.1697, 0.1691, 0.0138], ["N", 0.3367, 0.5006, 0.0151], ["N", 0.507, 0.834, 0.0127], ["N", 0.5027, 0.3352, 0.0132], ["N", 0.6729, 0.67, 0.0142], ["N", 0.8397, 0.0044, 0.0135], ["N", 0.6694, 0.1644, 0.011], ["N", 0.8278, 0.4953, 0.0127], ["N", 0.0035, 0.8315, 0.0139], ["N", 0.0018, 0.3364, 0.0146], ["Ga", 0.1664, 0.6655, 0.0565], ["Ga", 0.3342, 0.9999, 0.0567], ["Ga", 0.1672, 0.1673, 0.0562], ["Ga", 0.3335, 0.4998, 0.0568], ["Ga", 0.5016, 0.8341, 0.0557], ["Ga", 0.5013, 0.3337, 0.0557], ["Ga", 0.6678, 0.6677, 0.0563], ["Ga", 0.8339, 0.0011, 0.0557], ["Ga", 0.6676, 0.1668, 0.0547], ["Ga", 0.832, 0.4986, 0.0555], ["Ga", 0.0002, 0.833, 0.0564], ["Ga", 0.9998, 0.3334, 0.0562], ["N", 0.0, 0.5, 0.07], ["N", 0.1667, 0.8333, 0.07], ["N", 0.0, 0.0, 0.07], ["N", 0.1667, 0.3333, 0.07], ["N", 0.3333, 0.6667, 0.07], ["N", 0.3333, 0.1667, 0.07], ["N", 0.5, 0.5, 0.07], ["N", 0.6667, 0.8333, 0.07], ["N", 0.5, 0.0, 0.07], ["N", 0.6667, 0.3333, 0.07], ["N", 0.8333, 0.6667, 0.07], ["N", 0.8333, 0.1667, 0.07], ["Ga", 0.0, 0.5, 0.1123], ["Ga", 0.1667, 0.8333, 0.1123], ["Ga", 0.0, 0.0, 0.1123], ["Ga", 0.1667, 0.3333, 0.1123], ["Ga", 0.3333, 0.6667, 0.1123], ["Ga", 0.3333, 0.1667, 0.1123], ["Ga", 0.5, 0.5, 0.1123], ["Ga", 0.6667, 0.8333, 0.1123], ["Ga", 0.5, 0.0, 0.1123], ["Ga", 0.6667, 0.3333, 0.1123], ["Ga", 0.8333, 0.6667, 0.1123], ["Ga", 0.8333, 0.1667, 0.1123], ["N", 0.1667, 0.6667, 0.1262], ["N", 0.3333, 1.0, 0.1262], ["N", 0.1667, 0.1667, 0.1262], ["N", 0.3333, 0.5, 0.1262], ["N", 0.5, 0.8333, 0.1262], ["N", 0.5, 0.3333, 0.1262], ["N", 0.6667, 0.6667, 0.1262], ["N", 0.8333, 1.0, 0.1262], ["N", 0.6667, 0.1667, 0.1262], ["N", 0.8333, 0.5, 0.1262], ["N", 0.0, 0.8333, 0.1262], ["N", 1.0, 0.3333, 0.1262], ["Ga", 0.1667, 0.6667, 0.1685], ["Ga", 0.3333, 1.0, 0.1685], ["Ga", 0.1667, 0.1667, 0.1685], ["Ga", 0.3333, 0.5, 0.1685], ["Ga", 0.5, 0.8333, 0.1685], ["Ga", 0.5, 0.3333, 0.1685], ["Ga", 0.6667, 0.6667, 0.1685], ["Ga", 0.8333, 1.0, 0.1685], ["Ga", 0.6667, 0.1667, 0.1685], ["Ga", 0.8333, 0.5, 0.1685], ["Ga", 0.0, 0.8333, 0.1685], ["Ga", 1.0, 0.3333, 0.1685], ["N", 0.0, 0.5, 0.1824], ["N", 0.1667, 0.8333, 0.1824], ["N", 0.0, 0.0, 0.1824], ["N", 0.1667, 0.3333, 0.1824], ["N", 0.3333, 0.6667, 0.1824], ["N", 0.3333, 0.1667, 0.1824], ["N", 0.5, 0.5, 0.1824], ["N", 0.6667, 0.8333, 0.1824], ["N", 0.5, 0.0, 0.1824], ["N", 0.6667, 0.3333, 0.1824], ["N", 0.8333, 0.6667, 0.1824], ["N", 0.8333, 0.1667, 0.1824], ["Ga", 0.0, 0.5, 0.2247], ["Ga", 0.1667, 0.8333, 0.2247], ["Ga", 0.0, 0.0, 0.2247], ["Ga", 0.1667, 0.3333, 0.2247], ["Ga", 0.3333, 0.6667, 0.2247], ["Ga", 0.3333, 0.1667, 0.2247], ["Ga", 0.5, 0.5, 0.2247], ["Ga", 0.6667, 0.8333, 0.2247], ["Ga", 0.5, 0.0, 0.2247], ["Ga", 0.6667, 0.3333, 0.2247], ["Ga", 0.8333, 0.6667, 0.2247], ["Ga", 0.8333, 0.1667, 0.2247], ["N", 0.1667, 0.6667, 0.2385], ["N", 0.3333, 1.0, 0.2385], ["N", 0.1667, 0.1667, 0.2385], ["N", 0.3333, 0.5, 0.2385], ["N", 0.5, 0.8333, 0.2385], ["N", 0.5, 0.3333, 0.2385], ["N", 0.6667, 0.6667, 0.2385], ["N", 0.8333, 1.0, 0.2385], ["N", 0.6667, 0.1667, 0.2385], ["N", 0.8333, 0.5, 0.2385], ["N", 0.0, 0.8333, 0.2385], ["N", 1.0, 0.3333, 0.2385], ["H", 0.3333, 1.0, 0.2606], ["H", 0.1667, 0.1667, 0.2606], ["H", 0.3333, 0.5, 0.2606], ["H", 0.5, 0.8333, 0.2606], ["H", 0.6667, 0.6667, 0.2606], ["H", 0.6667, 0.1667, 0.2606], ["H", 0.8333, 0.5, 0.2606], ["H", 0.0, 0.8333, 0.2606], ["H", 1.0, 0.3333, 0.2606], ["Al", 0.9032, 0.8676, 0.8399], ["O", 0.7086, 0.0467, 0.8034], ["O", 0.6016, 0.7278, 0.9105], ["O", 0.6899, 0.2785, 0.7428], ["Mg", 0.5095, 0.8485, 0.6679], ["Al", 0.7509, 0.8681, 0.7171], ["O", 0.3379, 0.7819, 0.9087], ["O", 0.4515, 0.8087, 0.8064], ["Al", 0.6326, 0.3155, 0.7107], ["O", 0.6332, 0.3022, 0.9557], ["Al", 0.3084, 0.7437, 0.7225], ["O", 0.8079, 0.4987, 0.836], ["Al", 0.3366, 0.5133, 0.9467], ["O", 0.0947, 0.1642, 0.911], ["O", 0.0463, 0.8398, 0.8463], ["O", 0.8987, 0.1906, 0.9592], ["Mg", 0.7716, 0.7171, 0.7754], ["O", 0.3635, 0.3812, 0.7659], ["O", 0.211, 0.0422, 0.69], ["O", 0.6795, 0.5486, 0.9158], ["Al", 0.9793, 0.3233, 0.6608], ["Mg", 0.2008, 0.099, 0.9331], ["Al", 0.1638, 0.413, 0.8403], ["Al", 0.4831, 0.1416, 0.9412], ["Mg", 0.1707, 0.2637, 0.7793], ["O", 0.9242, 0.2775, 0.6969], ["Mg", 0.451, 0.1542, 0.8129], ["O", 0.8346, 0.7764, 0.8741], ["O", 0.7236, 0.8442, 0.9597], ["O", 0.9471, 0.033, 0.8531], ["O", 0.1793, 0.377, 0.9623], ["O", 0.3438, 0.145, 0.9625], ["O", 0.7816, 0.1789, 0.8616], ["O", 0.9998, 0.6375, 0.8884], ["O", 0.6687, 0.3524, 0.6447], ["Mg", 0.7193, 0.1251, 0.714], ["O", 0.263, 0.9828, 0.8006], ["O", 0.8524, 0.3334, 0.9164], ["Al", 0.4552, 0.1302, 0.8773], ["O", 0.3373, 0.6633, 0.6494], ["Mg", 0.6663, 0.175, 0.6544], ["O", 0.0106, 0.7336, 0.6851], ["O", 0.7231, 0.7154, 0.6974], ["O", 0.712, 0.835, 0.7534], ["O", 0.4806, 0.3147, 0.6977], ["Mg", 0.5468, 0.8707, 0.901], ["Al", 0.2327, 0.926, 0.8374], ["O", 0.6258, 0.8831, 0.8551], ["O", 0.0295, 0.0917, 0.7636], ["Mg", 0.3757, 0.0222, 0.6721], ["Mg", 0.0155, 0.4471, 0.7219], ["Mg", 0.985, 0.1813, 0.7312], ["O", 0.5874, 0.5645, 0.8562], ["O", 0.5183, 0.5059, 0.6493], ["O", 0.5615, 0.0934, 0.9045], ["O", 0.1849, 0.5823, 0.7016], ["O", 0.5271, 0.3538, 0.812], ["Mg", 0.8473, 0.0012, 0.6678], ["O", 0.284, 0.0754, 0.859], ["Mg", 0.274, 0.4833, 0.6751], ["Mg", 0.8631, 0.5447, 0.664], ["O", 0.8043, 0.6558, 0.6427], ["Al", 0.6981, 0.1555, 0.7755], ["O", 0.3604, 0.8518, 0.6919], ["O", 0.2346, 0.7729, 0.8471], ["O", 0.7958, 0.1162, 0.7503], ["Mg", 0.5227, 0.6694, 0.8324], ["O", 0.5117, 0.0905, 0.7773], ["Mg", 0.0322, 0.4294, 0.7837], ["Al", 0.1923, 0.3429, 0.9019], ["Al", 0.7453, 0.1801, 0.8994], ["O", 0.067, 0.8963, 0.9139], ["O", 0.3822, 0.1878, 0.6449], ["Al", 0.3011, 0.2041, 0.7104], ["O", 0.262, 0.8322, 0.7487], ["O", 0.5096, 0.998, 0.6437], ["O", 0.5654, 0.6271, 0.794], ["Al", 0.7838, 0.4261, 0.7656], ["Mg", 0.1655, 0.6184, 0.8895], ["O", 0.3193, 0.5738, 0.8351], ["Mg", 0.8647, 0.6613, 0.7169], ["Mg", 0.0774, 0.7156, 0.7671], ["O", 0.9859, 0.4811, 0.6472], ["O", 0.025, 0.9837, 0.961], ["O", 0.6784, 0.9482, 0.6946], ["O", 0.2858, 0.103, 0.7426], ["Mg", 0.4959, 0.3747, 0.9054], ["O", 0.4018, 0.6732, 0.7385], ["O", 0.0996, 0.3733, 0.7495], ["O", 0.2551, 0.3361, 0.7046], ["Mg", 0.8887, 0.0308, 0.9381], ["Al", 0.3172, 0.8073, 0.945], ["Al", 0.2791, 0.6939, 0.8196], ["O", 0.0481, 0.4686, 0.8519], ["O", 0.125, 0.6273, 0.7987], ["Mg", 0.0642, 0.9735, 0.7385], ["Al", 0.632, 0.439, 0.8432], ["Al", 0.6762, 0.6738, 0.6611], ["O", 0.9524, 0.5272, 0.7513], ["O", 0.165, 0.8113, 0.9606], ["Al", 0.6708, 0.6544, 0.8873], ["O", 0.5926, 0.1611, 0.6918], ["O", 0.7696, 0.0286, 0.9043], ["Al", 0.5225, 0.4582, 0.7835], ["Al", 0.5115, 0.3442, 0.6597], ["O", 0.3351, 0.6684, 0.9607], ["O", 0.9301, 0.9947, 0.7081], ["O", 0.4598, 0.9759, 0.9579], ["O", 0.4864, 0.0486, 0.8431], ["Mg", 0.8519, 0.342, 0.8373], ["O", 0.1384, 0.3451, 0.6475], ["Mg", 0.5251, 0.7533, 0.7714], ["O", 0.564, 0.3127, 0.8706], ["O", 0.1345, 0.455, 0.9143], ["Al", 0.5681, 0.9604, 0.8274], ["O", 0.1913, 0.8674, 0.6454], ["O", 0.8388, 0.1678, 0.6447], ["O", 0.9873, 0.9682, 0.6475], ["O", 0.7721, 0.4735, 0.6998], ["O", 0.6618, 0.8149, 0.6458], ["O", 0.388, 0.1672, 0.9112], ["O", 0.8371, 0.8481, 0.8066], ["Al", 0.9944, 0.7861, 0.885], ["Al", 0.3364, 0.0024, 0.7646], ["O", 0.3623, 0.4332, 0.9157], ["Mg", 0.1853, 0.7078, 0.6699], ["O", 0.6882, 0.5125, 0.765], ["Al", 0.0798, 0.9042, 0.6691], ["Al", 0.9956, 0.3635, 0.9413], ["Al", 0.7969, 0.0285, 0.866], ["Mg", 0.0101, 0.6217, 0.8436], ["Mg", 0.8066, 0.4704, 0.9349], ["Mg", 0.8401, 0.0005, 0.7813], ["Mg", 0.1362, 0.1225, 0.8699], ["Al", 0.0174, 0.8255, 0.949], ["O", 0.8471, 0.6797, 0.9581], ["O", 0.5067, 0.5527, 0.9625], ["O", 0.9712, 0.4881, 0.9607], ["O", 0.9518, 0.7791, 0.7512], ["O", 0.8139, 0.3267, 0.7924], ["O", 0.2035, 0.3199, 0.8648], ["Al", 0.6623, 0.6762, 0.9429], ["O", 0.0926, 0.3253, 0.8085], ["Mg", 0.2979, 0.4671, 0.738]]}, "structure_after_r2scan": {"lattice_angstrom": [[9.567, 5.524, 0.0], [-9.567, 5.524, 0.0], [0.0, 0.0, 46.238]], "sites_fractional": [["Ga", 0.9995, 0.4987, 0.6066], ["Ga", 0.1692, 0.8374, 0.6063], ["Ga", 0.9995, 0.9948, 0.6087], ["Ga", 0.1632, 0.3321, 0.6088], ["Ga", 0.3332, 0.6643, 0.6101], ["Ga", 0.3367, 0.1669, 0.6067], ["Ga", 0.5004, 0.5019, 0.6066], ["Ga", 0.6637, 0.8311, 0.6061], ["Ga", 0.4956, 0.9957, 0.6051], ["Ga", 0.6671, 0.3396, 0.6047], ["Ga", 0.8312, 0.6683, 0.6045], ["Ga", 0.834, 0.1644, 0.6041], ["N", 0.1678, 0.6665, 0.5944], ["N", 0.3336, 0.0015, 0.5916], ["N", 0.1656, 0.1658, 0.595], ["N", 0.3312, 0.4976, 0.5946], ["N", 0.4967, 0.8287, 0.5928], ["N", 0.5002, 0.3375, 0.592], ["N", 0.6631, 0.666, 0.5917], ["N", 0.8337, 0.9969, 0.5932], ["N", 0.6666, 0.1685, 0.5931], ["N", 0.8363, 0.5024, 0.5922], ["N", 0.0007, 0.8329, 0.5925], ["N", 0.0, 0.3332, 0.5924], ["Ga", 0.1675, 0.667, 0.5515], ["Ga", 0.3332, 0.0004, 0.5501], ["Ga", 0.1663, 0.1667, 0.5518], ["Ga", 0.3329, 0.4999, 0.5516], ["Ga", 0.499, 0.8318, 0.5508], ["Ga", 0.4996, 0.3341, 0.5502], ["Ga", 0.6657, 0.6663, 0.55], ["Ga", 0.8337, 0.9989, 0.5507], ["Ga", 0.6663, 0.1668, 0.5505], ["Ga", 0.8343, 0.5005, 0.5502], ["Ga", 0.0006, 0.8339, 0.5505], ["Ga", 0.0008, 0.334, 0.5504], ["N", 0.0, 0.5, 0.5368], ["N", 0.1667, 0.8333, 0.5368], ["N", 0.0, 0.0, 0.5368], ["N", 0.1667, 0.3333, 0.5368], ["N", 0.3333, 0.6667, 0.5368], ["N", 0.3333, 0.1667, 0.5368], ["N", 0.5, 0.5, 0.5368], ["N", 0.6667, 0.8333, 0.5368], ["N", 0.5, 0.0, 0.5368], ["N", 0.6667, 0.3333, 0.5368], ["N", 0.8333, 0.6667, 0.5368], ["N", 0.8333, 0.1667, 0.5368], ["Ga", 0.0, 0.5, 0.4945], ["Ga", 0.1667, 0.8333, 0.4945], ["Ga", 0.0, 0.0, 0.4945], ["Ga", 0.1667, 0.3333, 0.4945], ["Ga", 0.3333, 0.6667, 0.4945], ["Ga", 0.3333, 0.1667, 0.4945], ["Ga", 0.5, 0.5, 0.4945], ["Ga", 0.6667, 0.8333, 0.4945], ["Ga", 0.5, 0.0, 0.4945], ["Ga", 0.6667, 0.3333, 0.4945], ["Ga", 0.8333, 0.6667, 0.4945], ["Ga", 0.8333, 0.1667, 0.4945], ["N", 0.1667, 0.6667, 0.4806], ["N", 0.3333, 1.0, 0.4806], ["N", 0.1667, 0.1667, 0.4806], ["N", 0.3333, 0.5, 0.4806], ["N", 0.5, 0.8333, 0.4806], ["N", 0.5, 0.3333, 0.4806], ["N", 0.6667, 0.6667, 0.4806], ["N", 0.8333, 1.0, 0.4806], ["N", 0.6667, 0.1667, 0.4806], ["N", 0.8333, 0.5, 0.4806], ["N", 0.0, 0.8333, 0.4806], ["N", 1.0, 0.3333, 0.4806], ["Ga", 0.1667, 0.6667, 0.4383], ["Ga", 0.3333, 1.0, 0.4383], ["Ga", 0.1667, 0.1667, 0.4383], ["Ga", 0.3333, 0.5, 0.4383], ["Ga", 0.5, 0.8333, 0.4383], ["Ga", 0.5, 0.3333, 0.4383], ["Ga", 0.6667, 0.6667, 0.4383], ["Ga", 0.8333, 1.0, 0.4383], ["Ga", 0.6667, 0.1667, 0.4383], ["Ga", 0.8333, 0.5, 0.4383], ["Ga", 0.0, 0.8333, 0.4383], ["Ga", 1.0, 0.3333, 0.4383], ["N", 0.0, 0.5, 0.4245], ["N", 0.1667, 0.8333, 0.4245], ["N", 0.0, 0.0, 0.4245], ["N", 0.1667, 0.3333, 0.4245], ["N", 0.3333, 0.6667, 0.4245], ["N", 0.3333, 0.1667, 0.4245], ["N", 0.5, 0.5, 0.4245], ["N", 0.6667, 0.8333, 0.4245], ["N", 0.5, 0.0, 0.4245], ["N", 0.6667, 0.3333, 0.4245], ["N", 0.8333, 0.6667, 0.4245], ["N", 0.8333, 0.1667, 0.4245], ["Ga", 0.0, 0.5, 0.3821], ["Ga", 0.1667, 0.8333, 0.3821], ["Ga", 0.0, 0.0, 0.3821], ["Ga", 0.1667, 0.3333, 0.3821], ["Ga", 0.3333, 0.6667, 0.3821], ["Ga", 0.3333, 0.1667, 0.3821], ["Ga", 0.5, 0.5, 0.3821], ["Ga", 0.6667, 0.8333, 0.3821], ["Ga", 0.5, 0.0, 0.3821], ["Ga", 0.6667, 0.3333, 0.3821], ["Ga", 0.8333, 0.6667, 0.3821], ["Ga", 0.8333, 0.1667, 0.3821], ["N", 0.1667, 0.6667, 0.3683], ["N", 0.3333, 1.0, 0.3683], ["N", 0.1667, 0.1667, 0.3683], ["N", 0.3333, 0.5, 0.3683], ["N", 0.5, 0.8333, 0.3683], ["N", 0.5, 0.3333, 0.3683], ["N", 0.6667, 0.6667, 0.3683], ["N", 0.8333, 1.0, 0.3683], ["N", 0.6667, 0.1667, 0.3683], ["N", 0.8333, 0.5, 0.3683], ["N", 0.0, 0.8333, 0.3683], ["N", 1.0, 0.3333, 0.3683], ["H", 0.3333, 1.0, 0.3462], ["H", 0.1667, 0.1667, 0.3462], ["H", 0.3333, 0.5, 0.3462], ["H", 0.5, 0.8333, 0.3462], ["H", 0.6667, 0.6667, 0.3462], ["H", 0.6667, 0.1667, 0.3462], ["H", 0.8333, 0.5, 0.3462], ["H", 0.0, 0.8333, 0.3462], ["H", 1.0, 0.3333, 0.3462], ["Ga", 0.9972, 0.5001, 0.0003], ["Ga", 0.17, 0.8333, 0.0023], ["Ga", 0.0032, 0.0014, 0.0011], ["Ga", 0.1638, 0.3357, 0.0018], ["Ga", 0.3333, 0.6651, 0.0015], ["Ga", 0.3331, 0.1657, 0.0012], ["Ga", 0.4986, 0.5041, 0.0012], ["Ga", 0.6752, 0.8358, 0.9985], ["Ga", 0.4976, 0.997, 0.999], ["Ga", 0.66, 0.3288, 0.9953], ["Ga", 0.8358, 0.6649, 0.9993], ["Ga", 0.8401, 0.1705, 0.9986], ["N", 0.1665, 0.6655, 0.0146], ["N", 0.3354, 0.9988, 0.0152], ["N", 0.1674, 0.1693, 0.0142], ["N", 0.3328, 0.5008, 0.0155], ["N", 0.5048, 0.8338, 0.0126], ["N", 0.5008, 0.3365, 0.013], ["N", 0.6709, 0.668, 0.0135], ["N", 0.8365, 0.0026, 0.0137], ["N", 0.6666, 0.1653, 0.0112], ["N", 0.8258, 0.4946, 0.0128], ["N", 0.0016, 0.8323, 0.0142], ["N", 0.9982, 0.3354, 0.0153], ["Ga", 0.1662, 0.6658, 0.0565], ["Ga", 0.334, 0.9998, 0.0567], ["Ga", 0.1669, 0.1672, 0.0563], ["Ga", 0.3332, 0.5, 0.0569], ["Ga", 0.5014, 0.8341, 0.0554], ["Ga", 0.5013, 0.3343, 0.0554], ["Ga", 0.6678, 0.6672, 0.0557], ["Ga", 0.8335, 0.0007, 0.0557], ["Ga", 0.6671, 0.1672, 0.0546], ["Ga", 0.8312, 0.4986, 0.0552], ["Ga", 0.9997, 0.8328, 0.0563], ["Ga", 0.9993, 0.3334, 0.0565], ["N", 0.0, 0.5, 0.07], ["N", 0.1667, 0.8333, 0.07], ["N", 0.0, 0.0, 0.07], ["N", 0.1667, 0.3333, 0.07], ["N", 0.3333, 0.6667, 0.07], ["N", 0.3333, 0.1667, 0.07], ["N", 0.5, 0.5, 0.07], ["N", 0.6667, 0.8333, 0.07], ["N", 0.5, 0.0, 0.07], ["N", 0.6667, 0.3333, 0.07], ["N", 0.8333, 0.6667, 0.07], ["N", 0.8333, 0.1667, 0.07], ["Ga", 0.0, 0.5, 0.1123], ["Ga", 0.1667, 0.8333, 0.1123], ["Ga", 0.0, 0.0, 0.1123], ["Ga", 0.1667, 0.3333, 0.1123], ["Ga", 0.3333, 0.6667, 0.1123], ["Ga", 0.3333, 0.1667, 0.1123], ["Ga", 0.5, 0.5, 0.1123], ["Ga", 0.6667, 0.8333, 0.1123], ["Ga", 0.5, 0.0, 0.1123], ["Ga", 0.6667, 0.3333, 0.1123], ["Ga", 0.8333, 0.6667, 0.1123], ["Ga", 0.8333, 0.1667, 0.1123], ["N", 0.1667, 0.6667, 0.1262], ["N", 0.3333, 1.0, 0.1262], ["N", 0.1667, 0.1667, 0.1262], ["N", 0.3333, 0.5, 0.1262], ["N", 0.5, 0.8333, 0.1262], ["N", 0.5, 0.3333, 0.1262], ["N", 0.6667, 0.6667, 0.1262], ["N", 0.8333, 1.0, 0.1262], ["N", 0.6667, 0.1667, 0.1262], ["N", 0.8333, 0.5, 0.1262], ["N", 0.0, 0.8333, 0.1262], ["N", 1.0, 0.3333, 0.1262], ["Ga", 0.1667, 0.6667, 0.1685], ["Ga", 0.3333, 1.0, 0.1685], ["Ga", 0.1667, 0.1667, 0.1685], ["Ga", 0.3333, 0.5, 0.1685], ["Ga", 0.5, 0.8333, 0.1685], ["Ga", 0.5, 0.3333, 0.1685], ["Ga", 0.6667, 0.6667, 0.1685], ["Ga", 0.8333, 1.0, 0.1685], ["Ga", 0.6667, 0.1667, 0.1685], ["Ga", 0.8333, 0.5, 0.1685], ["Ga", 0.0, 0.8333, 0.1685], ["Ga", 1.0, 0.3333, 0.1685], ["N", 0.0, 0.5, 0.1824], ["N", 0.1667, 0.8333, 0.1824], ["N", 0.0, 0.0, 0.1824], ["N", 0.1667, 0.3333, 0.1824], ["N", 0.3333, 0.6667, 0.1824], ["N", 0.3333, 0.1667, 0.1824], ["N", 0.5, 0.5, 0.1824], ["N", 0.6667, 0.8333, 0.1824], ["N", 0.5, 0.0, 0.1824], ["N", 0.6667, 0.3333, 0.1824], ["N", 0.8333, 0.6667, 0.1824], ["N", 0.8333, 0.1667, 0.1824], ["Ga", 0.0, 0.5, 0.2247], ["Ga", 0.1667, 0.8333, 0.2247], ["Ga", 0.0, 0.0, 0.2247], ["Ga", 0.1667, 0.3333, 0.2247], ["Ga", 0.3333, 0.6667, 0.2247], ["Ga", 0.3333, 0.1667, 0.2247], ["Ga", 0.5, 0.5, 0.2247], ["Ga", 0.6667, 0.8333, 0.2247], ["Ga", 0.5, 0.0, 0.2247], ["Ga", 0.6667, 0.3333, 0.2247], ["Ga", 0.8333, 0.6667, 0.2247], ["Ga", 0.8333, 0.1667, 0.2247], ["N", 0.1667, 0.6667, 0.2385], ["N", 0.3333, 1.0, 0.2385], ["N", 0.1667, 0.1667, 0.2385], ["N", 0.3333, 0.5, 0.2385], ["N", 0.5, 0.8333, 0.2385], ["N", 0.5, 0.3333, 0.2385], ["N", 0.6667, 0.6667, 0.2385], ["N", 0.8333, 1.0, 0.2385], ["N", 0.6667, 0.1667, 0.2385], ["N", 0.8333, 0.5, 0.2385], ["N", 0.0, 0.8333, 0.2385], ["N", 1.0, 0.3333, 0.2385], ["H", 0.3333, 1.0, 0.2606], ["H", 0.1667, 0.1667, 0.2606], ["H", 0.3333, 0.5, 0.2606], ["H", 0.5, 0.8333, 0.2606], ["H", 0.6667, 0.6667, 0.2606], ["H", 0.6667, 0.1667, 0.2606], ["H", 0.8333, 0.5, 0.2606], ["H", 0.0, 0.8333, 0.2606], ["H", 1.0, 0.3333, 0.2606], ["Al", 0.8868, 0.8638, 0.8415], ["O", 0.6939, 0.0468, 0.8042], ["O", 0.5687, 0.728, 0.9095], ["O", 0.676, 0.2769, 0.7436], ["Mg", 0.5031, 0.8446, 0.6686], ["Al", 0.742, 0.8666, 0.7181], ["O", 0.3218, 0.7877, 0.9088], ["O", 0.4365, 0.8095, 0.8071], ["Al", 0.6226, 0.3142, 0.7113], ["O", 0.624, 0.3004, 0.9553], ["Al", 0.2961, 0.7403, 0.7233], ["O", 0.7985, 0.5035, 0.8379], ["Al", 0.3121, 0.5111, 0.945], ["O", 0.0834, 0.1686, 0.9117], ["O", 0.029, 0.8322, 0.8488], ["O", 0.8901, 0.1851, 0.9601], ["Mg", 0.755, 0.7146, 0.7764], ["O", 0.3425, 0.376, 0.7695], ["O", 0.2094, 0.0431, 0.689], ["O", 0.6658, 0.5655, 0.9174], ["Al", 0.9748, 0.322, 0.6615], ["Mg", 0.1949, 0.106, 0.9336], ["Al", 0.1446, 0.417, 0.8417], ["Al", 0.4753, 0.1398, 0.9416], ["Mg", 0.1485, 0.2678, 0.7828], ["O", 0.9156, 0.2774, 0.6974], ["Mg", 0.4328, 0.1541, 0.8139], ["O", 0.8179, 0.7778, 0.876], ["O", 0.7161, 0.8386, 0.9594], ["O", 0.9333, 0.0313, 0.8536], ["O", 0.1656, 0.3735, 0.9633], ["O", 0.336, 0.1436, 0.963], ["O", 0.774, 0.1832, 0.8627], ["O", 0.9745, 0.633, 0.8978], ["O", 0.6671, 0.3504, 0.6453], ["Mg", 0.7069, 0.1212, 0.715], ["O", 0.2447, 0.9766, 0.8014], ["O", 0.8586, 0.3351, 0.9173], ["Al", 0.4465, 0.1345, 0.8779], ["O", 0.333, 0.6603, 0.6501], ["Mg", 0.6633, 0.1723, 0.6554], ["O", 0.0046, 0.732, 0.6858], ["O", 0.7151, 0.7148, 0.6979], ["O", 0.6989, 0.8346, 0.7542], ["O", 0.4707, 0.312, 0.6981], ["Mg", 0.5294, 0.8807, 0.9001], ["Al", 0.2165, 0.9262, 0.8387], ["O", 0.612, 0.8865, 0.8556], ["O", 0.0154, 0.094, 0.7664], ["Mg", 0.3722, 0.0207, 0.6726], ["Mg", 0.0031, 0.4467, 0.7227], ["Mg", 0.9725, 0.1811, 0.7333], ["O", 0.5743, 0.5676, 0.8563], ["O", 0.5177, 0.5038, 0.6494], ["O", 0.555, 0.0953, 0.9049], ["O", 0.173, 0.5795, 0.7022], ["O", 0.5153, 0.3548, 0.814], ["Mg", 0.8434, 0.9995, 0.6691], ["O", 0.2726, 0.0801, 0.8589], ["Mg", 0.2661, 0.4803, 0.6768], ["Mg", 0.8585, 0.5422, 0.6648], ["O", 0.8015, 0.6545, 0.6433], ["Al", 0.6829, 0.1552, 0.7764], ["O", 0.3535, 0.8488, 0.6926], ["O", 0.2212, 0.7748, 0.8484], ["O", 0.7824, 0.1162, 0.7514], ["Mg", 0.5049, 0.6678, 0.8327], ["O", 0.4958, 0.0897, 0.7783], ["Mg", 0.0115, 0.4313, 0.7841], ["Al", 0.1871, 0.3446, 0.9015], ["Al", 0.7406, 0.1835, 0.9008], ["O", 0.0604, 0.9047, 0.9136], ["O", 0.3826, 0.1866, 0.6448], ["Al", 0.2898, 0.1991, 0.7106], ["O", 0.2485, 0.8278, 0.7496], ["O", 0.507, 0.9955, 0.6442], ["O", 0.5504, 0.6268, 0.7946], ["Al", 0.7665, 0.4248, 0.7663], ["Mg", 0.1456, 0.6182, 0.8918], ["O", 0.3014, 0.5726, 0.8345], ["Mg", 0.8572, 0.6612, 0.7175], ["Mg", 0.0626, 0.7156, 0.7681], ["O", 0.9823, 0.4797, 0.6476], ["O", 0.0199, 0.9858, 0.9615], ["O", 0.6711, 0.9469, 0.6952], ["O", 0.2684, 0.0969, 0.743], ["Mg", 0.4973, 0.3753, 0.9099], ["O", 0.3874, 0.6685, 0.7396], ["O", 0.0857, 0.3745, 0.751], ["O", 0.2456, 0.3333, 0.7063], ["Mg", 0.8818, 0.0293, 0.9377], ["Al", 0.3109, 0.8112, 0.9453], ["Al", 0.2647, 0.6972, 0.8203], ["O", 0.0378, 0.4794, 0.8559], ["O", 0.104, 0.6285, 0.8009], ["Mg", 0.0486, 0.9742, 0.7421], ["Al", 0.6212, 0.4418, 0.8448], ["Al", 0.6728, 0.6724, 0.6615], ["O", 0.9372, 0.5257, 0.7523], ["O", 0.1659, 0.8206, 0.961], ["Al", 0.6489, 0.6591, 0.8876], ["O", 0.5836, 0.1599, 0.6922], ["O", 0.7602, 0.0289, 0.9047], ["Al", 0.5062, 0.4561, 0.7854], ["Al", 0.5088, 0.3417, 0.6602], ["O", 0.3236, 0.6698, 0.9608], ["O", 0.9219, 0.9947, 0.7101], ["O", 0.4563, 0.9767, 0.9583], ["O", 0.4747, 0.0518, 0.8439], ["Mg", 0.8421, 0.3453, 0.8387], ["O", 0.1342, 0.3438, 0.6483], ["Mg", 0.5115, 0.753, 0.7721], ["O", 0.5588, 0.3184, 0.8728], ["O", 0.1458, 0.4663, 0.9168], ["Al", 0.5532, 0.9618, 0.8279], ["O", 0.186, 0.8635, 0.6457], ["O", 0.8363, 0.1662, 0.6451], ["O", 0.982, 0.9654, 0.6482], ["O", 0.7625, 0.4723, 0.7003], ["O", 0.6581, 0.813, 0.6462], ["O", 0.3787, 0.1647, 0.9118], ["O", 0.8235, 0.8446, 0.8078], ["Al", 0.9738, 0.7806, 0.8875], ["Al", 0.3213, 0.9992, 0.7655], ["O", 0.353, 0.4236, 0.9168], ["Mg", 0.1797, 0.7051, 0.6702], ["O", 0.6701, 0.5095, 0.7661], ["Al", 0.0763, 0.9021, 0.6696], ["Al", 0.9954, 0.3585, 0.9433], ["Al", 0.7843, 0.0302, 0.8664], ["Mg", 0.001, 0.6265, 0.8413], ["Mg", 0.8435, 0.5042, 0.9319], ["Mg", 0.825, 0.9991, 0.7831], ["Mg", 0.1213, 0.1216, 0.8708], ["Al", 0.0179, 0.8311, 0.9487], ["O", 0.8648, 0.6775, 0.959], ["O", 0.484, 0.5535, 0.963], ["O", 0.976, 0.4878, 0.9615], ["O", 0.9366, 0.7771, 0.7523], ["O", 0.7953, 0.3272, 0.7935], ["O", 0.1869, 0.3198, 0.8645], ["Al", 0.6249, 0.6762, 0.9414], ["O", 0.0605, 0.3271, 0.8108], ["Mg", 0.2849, 0.4616, 0.74]]}, "definitions": "The barrier for holes is the channel's valence edge less the insulator's, and that for electrons is the insulator's conduction edge less the channel's. By our own rule, the glass's valence edge passes over one filled level for every 20 anions, which in oxides usually puts it 0.2 to 0.7 eV under the highest, and with nitrogen can put it further. Its conduction edge passes over up to as many empty levels that are spread over fewer than ten atoms.", "run_times": ["r²SCAN and HSE06 on the channel's crystal (4 atoms): 11 s on 16 vCPUs (Intel Xeon).", "melt, quench and vibrations of the glass with PET-MAD, 6 runs (126 atoms): 1,269 to 2,663 s each on 4 vCPUs (AMD EPYC, Intel Xeon).", "r²SCAN relaxation of the glass in the DFT code, 6 runs (126 atoms): 90 to 244 s each on 16 vCPUs (AMD EPYC, Intel Xeon).", "levels of the glass in the DFT code, once with HSE06 and twice with dielectric-dependent PBE0, 6 runs (126 atoms): 185 to 324 s each on 16 vCPUs (AMD EPYC).", "melt and quench of the insulator on the channel with PET-MAD, 10 runs (312 atoms): 692 to 1,332 s each on 16 vCPUs (AMD EPYC, Intel Xeon).", "r²SCAN relaxation of the stack in the DFT code, 10 runs (402 atoms): 285 to 746 s each on 16 vCPUs (AMD EPYC, Intel Xeon)."]}